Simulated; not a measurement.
{"formula": "Ag0.625Cu0.375InSe2", "space_group": "I-42d", "property": "random alloy", "of": {"alloy": "Ag1-xCuxInSe2", "x": 0.375}, "method": {"name": "r²SCAN+rVV10 on a special quasirandom cell of 96 atoms, at 0 K and without the entropy of mixing; the gap is HSE06's without spin–orbit coupling, self-consistent on one k-point, plus what a dense mesh adds in the end members, and with degenerate band edges averaged", "program": "The DFT code, and icet 4.0 for the arrangement", "known_error": "In our tests on 14 alloys of tetrahedral semiconductors, the gap (with spin–orbit coupling, where that was calculated) was on average 0.2 eV narrower than the measured one (mostly at low temperature); outside the nitrides the bowing was on average 0.1 eV off, and usually too small; and six alloys' interaction parameters lay on average 0.03 eV from those fitted to phase diagrams, usually above."}, "notes": ["The gap with spin–orbit coupling is HSE06's, less the 0.04 eV that the coupling takes from the end members' gaps in r²SCAN+rVV10, in proportion.", "The distances are means over each shared site's 4 nearest atoms.", "The formation energy is relative to fcc Ag, fcc Cu, fcc In and trigonal Se."], "structure": {"cell": {"a": 5.959, "c": 11.825}, "sites": [[{"Ag": 0.625, "Cu": 0.375}, "4a", 0, 0, 0], ["In", "4b", 0, 0, 0.5], ["Se", "8d", 0.2418, 0.25, 0.125]], "relaxed_in": "r²SCAN+rVV10", "starting_structure": "one between the relaxed AgInSe2 and CuInSe2, both begun in the structure of AgInSe2, which is a measured one from the Crystallography Open Database"}, "values": {"band_gap_eV": 0.85, "band_gap_with_spin_orbit_eV": 0.81, "gap_type": "direct", "valence_top_at": "Γ", "conduction_bottom_at": "Γ", "bowing_at_this_x_eV": 0.13, "end_members_gaps_in_this_structure_eV": {"AgInSe2": 0.93, "CuInSe2": 0.78}, "mixing_energy_meV_per_atom": 4.5, "interaction_parameter_eV_per_shared_site": 0.077, "formation_energy_eV_per_atom": -0.508, "density_g_per_cm3": 5.76, "volume_Å3_per_atom": 26.24, "volume_above_vegards_law_percent": -0.2, "mean_nearest_neighbour_distances_Å": {"Ag–Se": 2.63, "Cu–Se": 2.42}}, "ground_state": {"method": "r²SCAN+rVV10", "program": "dft", "energy_above_hull_meV_per_atom": 5}, "notes_on_the_results": {"notes": ["The structure is the supercell's average, in AgInSe2's symmetry, and the atoms lie up to 0.24 Å from its sites. A learned potential took the relaxation's first steps, and DFT finished it."]}, "run_times": {"this_property": ["r²SCAN+rVV10 single point, 5 runs (8 atoms): from 6 s (75 k-points, spin-polarised, light settings) to 20 s (200 k-points) on 4 vCPUs, summing to 59 s.", "r²SCAN+rVV10 relaxation (8 atoms, 75 k-points, 5 steps): 15 s on 4 vCPUs (Intel Xeon 6975P-C).", "r²SCAN+rVV10 single point with band energies, 3 runs (8 atoms, 5×5×5 k-mesh): from 12 s to 35 s (both of those: bands at 3 k-points) on 4 vCPUs, summing to 62 s.", "The learned potential PET-MAD, first guess at the structure, which DFT may not use (8 atoms): 14 s on 4 vCPUs (AMD EPYC).", "r²SCAN+rVV10 single point, 8 runs (8 atoms): from 11 s (200 k-points, light settings) to 24 s (432 k-points) on 4 vCPUs, summing to 2.2 min.", "r²SCAN+rVV10 relaxation, 2 runs (5 steps): 5 s (8 atoms, 200 k-points) and 1.8 min (96 atoms, 2×2×2 k-mesh) on 16 vCPUs (AMD EPYC).", "r²SCAN+rVV10 relaxation, 2 runs (8 atoms, 75 k-points): 10 s (2 steps) and 14 s (5 steps) on 4 vCPUs (Intel Xeon).", "r²SCAN+rVV10 single point with band energies, 3 runs: from 10 s (8 atoms, 245 k-points, bands at 105 k-points) to 30 s (8 atoms, 245 k-points, bands at 336 k-points) on 16 vCPUs, summing to 56 s.", "r²SCAN+rVV10 single point with band energies, 3 runs (8 atoms): from 8 s (12 k-points, bands at 1 k-point) to 17 s (245 k-points, bands at 3 k-points) on 4 vCPUs, summing to 33 s.", "The learned potential PET-MAD, relaxations of the shaken end members, with the choice of their supercell (96 atoms): 71 s on 4 vCPUs (AMD EPYC).", "HSE06 single point with band energies, 4 runs (8 atoms, bands at 1 k-point): from 9 s to 17 s (both of those: 75 k-points) on 16 vCPUs, summing to 54 s.", "icet and the learned potential PET-MAD, search for a special quasirandom structure, and its relaxation to start DFT from (96 atoms): 77 s on 4 vCPUs (AMD EPYC).", "r²SCAN+rVV10+SOC single point with band energies, 2 runs (8 atoms, 12 k-points, bands at 1 k-point): 20 to 22 s each on 4 vCPUs.", "HSE06 single point with unfolded bands (96 atoms, 1 k-point, bands at 1 k-point): 41 min on 32 vCPUs (Intel Xeon).", "Together these used 24 vCPU-hours.", "Its runs, timed or not, include those on its pure end members."]}}